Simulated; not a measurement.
{"formula": "YbIn2", "space_group": "P6_3/mmc", "property": "electron–phonon coupling and superconductivity", "method": {"name": "Harmonic phonons and their coupling to the electrons by linear response in r²SCAN, without spin–orbit coupling, and then the isotropic Eliashberg equations, with an assumed μ* of 0.13, the conventional value (arXiv:cond-mat/9604124), which we take at the phonons' root mean square energy", "program": "dft", "known_error": "In our tests on 39 superconductors it gave 0.3 to 5.5 times the measured transition temperature, and typically 1.3 times, on 20 its λ was typically 1.5 times the value inferred from experiment, and a few metals that hardly superconduct, or don't, got transitions of up to 12 K, but no crystal in those tests has f electrons among its bands."}, "notes": ["The mesh of phonons stands for a supercell 20 Å wide. The electrons' smearing of 0.4 eV, with which the phonons were calculated, can hide a weak charge-density wave. For the sums over the Fermi surface, the phonons and their coupling were interpolated onto a much denser mesh.", "r²SCAN treats the f electrons of Yb as ordinary band electrons, which is wrong where they are nearly localised. Their repulsion, which is left out, makes them heavier, and can break pairs or bind them without phonons, so the real heat capacity and transition may be quite different. Spin–orbit coupling is left out, which may matter with Yb.", "A transition temperature of zero means that none was found down to 0.1 K.", "The remaining notes are on the crystal's structure and ground state.", "r²SCAN binds trivalent Yb too weakly, by about 0.6 eV for each Yb atom beyond its usual error, and divalent YbCl₂ by 0.4, in our tests against measurement. It also puts Yb's filled 4f levels too high, which narrows the gap of a compound of divalent Yb or closes it."], "caution": "Some of these results are doubtful; see the notes after them.", "values": {"electron_phonon_coupling_lambda": 0.09, "lambda_by_the_element_that_moves": {"Yb": 0.03, "In": 0.06}, "three_lowest_branches_share_of_lambda_percent": 23, "most_strongly_coupled_share_of_the_zone_that_gives_half_of_lambda_percent": 26, "superconducting_temperature_K": 0.0, "superconducting_temperature_at_other_mu_star_K": {"0.10": 0, "0.16": 0}, "superconducting_temperature_anisotropic_K": 0.0, "sommerfeld_coefficient_with_phonon_enhancement_mJ_per_K2_per_mol_of_formula_units": 2.1, "states_of_both_spins_at_fermi_level_per_eV_per_atom": 0.28, "plasma_energy_eV": 2.4, "root_mean_square_fermi_speed_1e6_m_per_s": 0.46, "coupling_weighted_logarithmic_mean_phonon_energy_meV": 9.8, "coupling_weighted_root_mean_square_phonon_energy_meV": 12, "lambda_times_mean_square_phonon_energy_meV2": 13, "phonon_energy_below_which_half_of_lambda_lies_meV": 10, "highest_phonon_energy_meV": 20}, "structure": {"cell": {"a": 4.891, "c": 7.58}, "sites": [["Yb", "2b", 0, 0, 0.25], ["In", "4f", "1/3", "2/3", 0.046]], "relaxed_in": "r²SCAN", "starting_structure": "a calculated one from the Materials Project"}, "ground_state": {"method": "r²SCAN", "program": "dft", "energy_above_hull_meV_per_atom": 0, "magnetic_order": "none"}, "notes_on_the_results": {"notes": ["The density of states is averaged over much less than 0.1 eV, and a mean over that range differs from it.", "With an eighth of the points on the mesh for the Fermi surface, λ comes out 4% higher. The full mesh's density of states is within 3% of the converged one. There were 2 runs, in which the phonons' mesh, the k-points and the Fermi surface's mesh stood for supercells of the following widths. At 15, 29 and 88 Å, the interpolated phonons lacked their usual correction, and λ was 0.092. The run at 20, 39 and 117 Å gave this result. At q = (0.5, 0, 0.5) in the reciprocal axes of the cell that is given, where a distortion would double the primitive cell, the phonons are merely interpolated, so an instability there could be missed. The usual correction of the interpolated phonons, from a finer mesh of k-points, couldn't be had, so they are interpolated plainly, which can put λ a fifth or more off.", "The remaining notes are on the crystal's structure and ground state.", "Learned potentials relaxed some other structures of this formula and put them higher, and DFT didn't calculate them, so one may still be lower.", "Spin–orbit coupling takes the ground state's density of states at the Fermi level from 0.31 to 1.76 per eV per atom. So large a change may come from a sharp peak, and is then unreliable."]}, "run_times": {"this_property": ["r²SCAN single point, 2 runs (6 atoms): 12 s (75 k-points) and 15 s (700 k-points) on 4 vCPUs (Intel Xeon).", "r²SCAN relaxation (6 atoms, 320 k-points, 2 steps): 18 s on 4 vCPUs (Intel Xeon).", "r²SCAN DFPT electron–phonon coupling with its ground state, Boltzmann resistivity and Eliashberg equations (6 atoms, 144 k-points, 18-point q-mesh, 3,888-point fine k- and q-mesh): 1.8 h on 16 vCPUs (Intel Xeon).", "r²SCAN DFPT electron–phonon coupling with its ground state, Boltzmann resistivity and Eliashberg equations (6 atoms, 384 k-points, 48-point q-mesh, 10,368-point fine k- and q-mesh): 3.9 h on 60 vCPUs (Intel Xeon).", "Together these used 261 vCPU-hours."]}}